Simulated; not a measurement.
{"formula": "NaTiVCl6", "space_group": "C2/c", "property": "refractive index and optical absorption", "method": {"name": "r²SCAN+U by independent particles, moved to HSE06's gap, without excitons, local fields, phonons or spin–orbit coupling", "program": "dft", "known_error": "We have no test on magnets, and in our tests on 54 other crystals with direct gaps over 1.2 eV, it missed the refractive index measured below the gap by 3% on average."}, "notes": ["In a magnet one shift for all transitions is crude, and those within an ion's own shell, which colour many such crystals, are missing.", "HSE06 can hold up moments and open a false gap in a compound that is really a metal, as many with one d electron or a mixed valence are.", "The onsets share the error of HSE06's gap. In our tests on 44 magnetic insulators of 3d metals, HSE06 missed the measured gap, mostly an edge of absorption, by 0.7 eV on average, and was usually too wide.", "The remaining notes are on the crystal's structure and ground state.", "In our tests on five chlorides and bromides, the gap in r²SCAN with a U was up to 1.5 eV too narrow.", "r²SCAN+U can choose the wrong magnetic order, or give one to a crystal that really has none.", "With a U, an order of the d orbitals can distort a crystal far more than it really does."], "caution": "The crystal's structure or ground state is in some doubt; see the notes after the results.", "structure": {"cell": {"a": 6.367, "b": 10.877, "c": 12.307, "beta": 90.1}, "sites": [["Na", "4a", 0, 0, 0], ["Ti", "4e", 0, 0.334, 0.25], ["V", "4e", 0, 0.6665, 0.25], ["Cl", "8f", 0.1422, 0.4972, 0.3651], ["Cl", "8f", 0.1747, 0.1811, 0.3627], ["Cl", "8f", 0.1816, 0.1758, 0.863]], "relaxed_in": "r²SCAN+U (U = 1.4 eV on Ti and 1 eV on V)", "starting_structure": "a calculated one from the Alexandria database"}, "values": {"refractive_index_at_long_wavelengths": 1.83, "electronic_permittivity": 3.34, "refractive_index_at_589_nm": 1.97, "refractive_index_at_589_nm_by_polarisation": {"at 7° from c": 1.83, "nearly perpendicular to the bc plane": 1.96, "along b": 2.11}, "birefringence_at_long_wavelengths": 0.1, "birefringence_at_589_nm": 0.286, "abbe_number": null, "onset_of_direct_absorption_at_1_per_μm_eV": 2.31, "onset_above_band_gap_eV": 0.07, "onset_of_direct_absorption_at_10_per_μm_eV": 2.35, "direct_absorption_at_589_nm_per_μm": 0, "efficiency_of_an_ideal_solar_cell_0.5_μm_thick_by_direct_absorption_percent": 9.7}, "ground_state": {"method": "r²SCAN+U", "program": "dft", "energy_above_hull_meV_per_atom": 0, "magnetic_order": "ferromagnetic", "kind_of_order_is_decided_in_this_method": false}, "notes_on_the_results": {"notes": ["Every transition is moved up by 0.99 eV, which makes the least direct gap 2.31 eV, as in HSE06. The band gap in HSE06 is 2.24 eV, and without phonons nothing is absorbed between the two.", "The transition across r²SCAN+U's least direct gap, at Γ, is weak: its Kane energy 2|p|²/m is 0.02 eV, as a mean over polarisations. Several states lie at each end, and the Kane energy is summed over those at one end. The first transition at that point whose mean Kane energy is 1 eV or more lies 2.45 eV higher. But absorption is strong just above that gap, so the transition across the least direct gap doesn't describe the edge.", "The polarisations' onsets lie close together: their spread, from where one reaches 1 per μm to where all do, is 0.05 eV.", "Up to 9 eV, the mean ε₂, smoothed by 0.1 eV, has 7 peaks, of which the lowest in energy and the most prominent are 1.5 at 2.4 eV, 1.4 at 5.9 eV, 3.2 at 7.5 eV and 3.3 at 8.1 eV.", "The mean index doesn't rise from 656 nm to 486, where it is 1.91 and 1.49, so it has no Abbe number.", "Sunlight (AM1.5G) offers 9.9 mA/cm² above the band gap of 2.24 eV, of which a film 500 nm thick on a mirror, with no reflection at its front, absorbs 5.5 by direct transitions. With only the radiative loss of a perfect absorber with that gap, a film's efficiency would be 9.7%.", "The remaining notes are on the crystal's structure and ground state.", "The crystal's relaxation began in space group P-31c with 18 atoms in the primitive cell, and didn't keep that symmetry.", "The magnetic order is undecided, since the lowest states are too close to rank with confidence.", "The gap depends on the order: in r²SCAN+U and on the same k-points, another state, with opposed spins and no net moment, has a gap that is 0.06 eV wider."]}, "run_times": {"this_property": ["HSE06 single point with band energies (18 atoms, 24 k-points, bands at 2 k-points, spin-polarised): 97 s on 16 vCPUs (Intel Xeon).", "r²SCAN+U single point with independent-particle optics (18 atoms, 128 k-points, 32-point k-mesh for the optics, 179 bands, k·p interpolation between the k-points, spin-polarised): 72 s on 16 vCPUs (Intel Xeon).", "r²SCAN+U single point with independent-particle optics (18 atoms, 128 k-points, 1 k-point for the optics, 47 empty bands, spin-polarised): 54 s on 16 vCPUs (Intel Xeon).", "Together these used 59 vCPU-minutes."]}}